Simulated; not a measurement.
{"formula": "V3CrRu4", "space_group": "Pmmm", "property": "magnetocrystalline anisotropy and orbital moments", "method": {"name": "r²SCAN with spin–orbit coupling, in the projected form, by second variation, summed by tetrahedra", "program": "dft", "known_error": "On 20 ferromagnetic metals in our tests, given their measured structures and orders, it had the measured easy direction for 16 and the anisotropy constant within a factor of two for 10, but another order can reverse its sign. r²SCAN has no unique form for spins that can tilt. On 60 random magnets with small cells, in the DFT code but with smearing, older PAW data and coarser k-meshes, the spin–orbit part in its multicollinear form, which we trust less, differed from the projected form's by a median of 21%, and had the other sign for 6. In the projected form, second variation came within 10% of self-consistent runs for 56 of the 58 of those that had both."}, "notes": ["The anisotropy is for 0 K, and includes the dipolar energy. We haven't tested the orbital moments against measurements.", "An element's sites are numbered as they come in the structure.", "The remaining notes are on the crystal's structure and ground state.", "r²SCAN puts the magnetic metals Cr, Fe and Co too low in energy beside many of their compounds, so one that has been made can seem unstable, most of all where that element is among its competing phases.", "r²SCAN can give a metal moments that are too large, or that the real one lacks, and can choose the wrong order."], "caution": "Some of these results are doubtful; see the notes after them.", "values": {"anisotropy_constant_MJ_per_m3": 0.088, "anisotropy_energy_meV_per_magnetic_atom": 0.015, "easy_axis": "b", "hard_axis": "c", "direction_is_clear_of_the_k_point_error": false, "spin_magnetisation_T": 0.48, "orbital_moments_μB": {"spins along b": {"V1": -0.012, "V2": -0.005, "Cr": -0.003, "Ru1": 0.013, "Ru2": 0.022, "Ru3": 0.018}, "spins along a": {"V1": -0.004, "V2": -0.004, "Cr": 0.007, "Ru1": 0.011, "Ru2": 0.021, "Ru3": 0.017}}}, "structure": {"cell": {"a": 3.01, "b": 4.243, "c": 8.417}, "sites": [["V", "1a", 0, 0, 0], ["V", "2r", 0, 0.5, 0.2573], ["Cr", "1c", 0, 0, 0.5], ["Ru", "1f", 0.5, 0.5, 0], ["Ru", "1h", 0.5, 0.5, 0.5], ["Ru", "2s", 0.5, 0, 0.2421]], "relaxed_in": "r²SCAN", "starting_structure": "a calculated one from the Alexandria database"}, "ground_state": {"method": "r²SCAN", "program": "dft", "energy_above_hull_meV_per_atom": 43, "magnetic_order": "ferromagnetic"}, "notes_on_the_results": {"notes": ["Spin–orbit coupling is added to the collinear state by second variation. In r²SCAN the spin moments within atomic spheres are V1 0.52, V2 0.68, Cr 2.84, Ru1 −0.18, Ru2 −0.08, Ru3 −0.17 μB. The magnetic atoms are taken to be those of V1, V2 and Cr.", "The easiest direction comes out as b. Spins along a cost 0.0147 meV per magnetic atom more, and along c, the hardest, 0.0274. The barrier between the first two is K = 0.088 MJ/m³, to within about 0.048 from the k-points and how they are summed. K is too near its error, so which direction is easier isn't settled.", "In meV per magnetic atom, the energy along a less that along b is made of +0.0237 from spin–orbit coupling in second variation with smearing, −0.0048 from removing the smearing and −0.0042 from the dipolar fields between the atoms (without a sample's shape). Half the change in each element's spin–orbit energy is V +0.0068, Cr +0.0112, Ru +0.0055. That splits what two elements cause together equally between them, and would add up to the first part if second order were exact.", "Orbital moments are means over a site's atoms, projected on orthogonalised (Löwdin) atomic orbitals, in second variation, and positive where parallel to the atom's spin.", "The anisotropy field 2|K|/M would be 0.46 T and the hardness 0.69, but no field, magnetic hardness or energy product is given as a value, since K's sign isn't settled.", "The dipolar part is summed over the spin density of the run without spin–orbit coupling. It leaves out each atom's field on itself, taking an atom to be all the points that lie nearest to it. With touching spheres as the atoms, it would be −0.0044 meV per magnetic atom, in place of −0.0042.", "In its projected form, r²SCAN sees the spin density only along the direction that is being tested, so a tilt of the spins away from that direction has no exchange field.", "The finest k-mesh has 3,920 points. The directions' energies are summed on it by tetrahedra, which have no smearing but converge more slowly with the k-mesh. The density, the spin and orbital moments and the elements' shares have a Gaussian smearing of 0.1 eV. The PAW data and the cutoff, of 528 eV, are the defaults of the DFT code."]}, "run_times": {"this_property": ["r²SCAN single point (8 atoms, 490 k-points, spin-polarised): 69 s on 4 vCPUs (Intel Xeon).", "NumPy and SciPy, dipolar sum over the spin density: 6 s on 4 vCPUs (Intel Xeon).", "r²SCAN single point with force-theorem magnetic anisotropy, continued from the converged state (8 atoms, 490 k-points, 3,920-point k-mesh for the non-self-consistent bands, spin-polarised): 9.2 min on 4 vCPUs (Intel Xeon).", "Together these used 42 vCPU-minutes."]}}